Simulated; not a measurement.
{"fragment": "cyclo[CH2CH2CH2CH2CH2CH2]", "formula": "C6H12", "face": "TiN(100)", "about": "Part of a network of reactions for the thermal atomic layer deposition of TiN on itself. The slab was cut from the crystal at rev-vdW-DF2's lattice (a = 4.230 Å), and is 6.4 Å thick, with its lowest 50% of atoms held and N and Ti outermost. In rev-vdW-DF2 it had the lowest surface energy of 6 endings with the film's own formula, of 6 low-index faces that aren't polar, each in its smallest cell. In rev-vdW-DF2's tests of this slab with Cl, CO and an adatom, a finer k-mesh than the energies' moved an energy of adsorption by up to 0.03 eV (1.4%), a wider cell (where the site was the same) by 0.010 eV (0.5%), and more held layers by 0.12 eV (6.2%), where the percentages are of those energies' mean size. Its low work function can bring the program's warning of density in the vacuum, but 7.5 Å more vacuum moved the energies of NH₃, NH₂ and Br by under 0.001 eV (0.1% of their binding). Vibrations are taken on a rigid slab, so by the reduced mass the stretch of a bond to one of its N, other than H's, can be a quarter or more too low.", "method": "Plane-wave PAW DFT. rev-vdW-DF2 made the structures and vibrations, from starts that learned potentials proposed, and r²SCAN+rVV10, optB88-vdW and RPBE are single points on those structures. optB88-vdW is close kin to rev-vdW-DF2, so their agreement shows little, and RPBE has no dispersion, so it binds large fragments too weakly. A star marks what is adsorbed. Each fragment is alone in its cell on a clean face, where a film that grows is crowded and rough. Energies are electronic, with no zero-point energy unless they say so. The slab is Ti48N48, with its lowest 48 atoms held, in a cell of 1.07 nm² by 25 Å, with a dipole correction. Its k-mesh is 2×2 shifted for structures and 3×3 for energies, which are extrapolated from a Gaussian smearing of 0.2 eV. Each energy had a search for lower electronic states. rev-vdW-DF2's also tested for a magnet, and the other methods have spin only where it found one. Free molecules and solids were relaxed in rev-vdW-DF2 too, in cells and meshes of their own, and each method has one cutoff for them and the slab. Atoms count as bonded within 1.22 times the sum of their covalent radii plus 0.1 Å, and hollows of different stacking aren't told apart. Wavenumbers are with the slab held still, so by the reduced mass the stretch of a bond to one of its atoms is too low, by up to about half where that atom is much the lighter.", "search": "The learned potential PET-MAD relaxed 112 starts, which were made by docking it at random sites. It then tried 96 changes to the lowest. Another learned potential relaxed 144 more starts. DFT relaxed 5 of the proposed structures.", "known_errors": ["Against 9 binding energies of H, O and small molecules on Ru, Rh and Ir, derived from measurements, the mean absolute error was 0.33 eV (29% of the mean size) in rev-vdW-DF2, 0.49 (43%) in r²SCAN+rVV10, 0.33 (29%) in optB88-vdW and 0.29 (25%) in RPBE. In rev-vdW-DF2, all of them were too strong. RPBE's error is mostly that of NH₃ and two alkanes, which it binds too weakly or not at all. In rev-vdW-DF2, 7 differences between them of over 0.2 eV (0.61 on average) were 25% off, and 100% had the right sign. So rev-vdW-DF2 missed our pass mark (0.2 eV and 25%, with differences under 50% off and 85% right in sign). Trends between faces are barely tested. No measured case had a halogen, a precursor or a large ligand, or was on Mo or a compound.", "A random 75 early fragments were searched again, about three times as hard and from another seed. In rev-vdW-DF2 that found a state over 0.1 eV lower (3% of a mean formation energy) in 6 of them, by at most 0.8 eV. The larger ones among them had had about 50 to 65 starts on PET-MAD, where later ones have 112."], "adsorption_energy_eV": {"reaction": "cyclo[CH2CH2CH2CH2CH2CH2](g) → cyclo[CH2CH2CH2CH2CH2CH2]*", "rev-vdW-DF2": -0.47, "r²SCAN+rVV10": -0.57, "optB88-vdW": -0.61, "RPBE": 0.28, "range": "0.89 eV, 184% of their mean size (0.14 eV without RPBE)", "signs": "differ, but only by RPBE's"}, "formation_energy_eV": {"reaction": "6 CH4(g) → cyclo[CH2CH2CH2CH2CH2CH2]* + 6 H2(g)", "rev-vdW-DF2": 3.34, "r²SCAN+rVV10": 3.78, "optB88-vdW": 3.21, "RPBE": 5.0, "range": "1.79 eV, 47% of their mean size (0.57 eV without RPBE)", "signs": "agree"}, "desorption": {"about": "Whole, by detailed balance with an ideal gas, assuming that every collision sticks with no barrier, on 15 sites a nm². It may react sooner. The adsorbate's atoms vibrate harmonically on a rigid slab, with imaginary modes and those under 50 cm⁻¹ raised to that, which understates the entropy of what is loosely bound.", "°C": [200, 300, 400], "rev-vdW-DF2_zero_point_change_on_adsorbing_eV": -0.01, "free_energy_of_adsorption_at_10_Pa_eV": {"rev-vdW-DF2": [0.63, 0.85, 1.06], "r²SCAN+rVV10": [0.53, 0.75, 0.97], "optB88-vdW": [0.49, 0.7, 0.92]}, "log10_rate_constant_per_s": {"rev-vdW-DF2": [10.6, 11.3, 11.8], "r²SCAN+rVV10": [9.6, 10.5, 11.1], "optB88-vdW": [9.1, 10.1, 10.7], "range": [1.5, 1.2, 1.1]}, "unbound_at_this_structure_or_too_weakly_bound_for_a_rate_in": ["RPBE"]}, "in_rev-vdW-DF2": {"bonded": "no bond to the slab", "bonds_to_the_slab_Å": "none, and the nearest contact is 2.37 Å", "own_bonds_Å": {"C1–C4": 1.53, "C4–C7": 1.53, "C7–C10": 1.53, "C10–C13": 1.53, "C1–C16": 1.53, "C13–C16": 1.53}, "bader_charge_e": -0.05, "bader_charges_e": {"C1": 0.04, "C4": 0.05, "C7": 0.05, "C10": 0.05, "C13": 0.06, "C16": 0.05}, "work_function_eV": {"clean": 3.17, "with_it": 2.93}, "largest_move_of_a_slab_atom_Å": 0.01, "wavenumbers_cm-1": "24 44 47 59 60 73 219 231 365 421 424 502 763 764 791 853 853 878 884 1010 1016 1018 1028 1078 1093 1142 1212 1244 1251 1252 1295 1309 1310 1327 1339 1342 1388 1395 1424 1428 1430 1445 2843 2851 2888 2912 2912 2916 2953 2954 2957 2961 2964 2965", "structure_Å": "C1 0.00 0.00 3.76; H2 0.48 0.80 4.34; H3 0.15 0.25 2.69; C4 0.68 -1.34 4.05; H5 1.75 -1.30 3.78; H6 0.63 -1.56 5.13; C7 -0.01 -2.48 3.28; H8 0.15 -2.29 2.20; H9 0.47 -3.45 3.50; C10 -1.51 -2.54 3.57; H11 -1.98 -3.33 2.95; H12 -1.67 -2.82 4.62; C13 -2.18 -1.19 3.29; H14 -2.09 -0.96 2.21; H15 -3.26 -1.24 3.51; C16 -1.50 -0.05 4.06; H17 -1.98 0.91 3.80; H18 -1.66 -0.20 5.14"}, "run_times": ["a search for a fragment's poses with the learned potential PET-MAD (114 atoms): 555 s on 16 vCPUs (AMD EPYC).", "relaxations with a learned potential, and not DFT (114 atoms): 23 s on one shared H100.", "rev-vdW-DF2 relaxation of a slab, 6 runs (96 to 114 atoms): 72 to 369 s each on 16 vCPUs (AMD EPYC, Intel Xeon).", "rev-vdW-DF2 single point on a slab, with a search for lower electronic states, 3 runs (96 to 114 atoms): 53 to 845 s each on 16 vCPUs (AMD EPYC, Intel Xeon).", "r²SCAN+rVV10 single point on a slab, with a search for lower electronic states, 2 runs (96 to 114 atoms): 141 to 188 s each on 16 vCPUs (AMD EPYC).", "optB88-vdW single point on a slab, with a search for lower electronic states, 2 runs (96 to 114 atoms): 53 to 104 s each on 16 vCPUs (AMD EPYC).", "RPBE single point on a slab, with a search for lower electronic states, 2 runs (96 to 114 atoms): 65 to 125 s each on 16 vCPUs (AMD EPYC, Intel Xeon).", "rev-vdW-DF2 force constants of an adsorbate by finite differences in the DFT code, 3 runs (114 atoms): 485 to 1,194 s each on 16 vCPUs (AMD EPYC, Intel Xeon)."]}